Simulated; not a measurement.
{"formula": "SiC", "crystal": "3C-SiC", "space_group": "F-43m", "property": "how much a point defect lowers the lattice thermal conductivity", "of": {"defect": "Fe on Si's site", "site": "4a (0, 0, 0)", "charge": 1, "unpaired_electrons": 1, "guest's_distance_from_that_site_in_r²SCAN_Å": 0.0, "masses_amu": {"Fe": 55.8, "Si": 28.1}, "1e20_per_cm3_as_percent_of_the_atoms": 0.1}, "series": ["Defects on Si's site in 3C-SiC, at a charge of +1, as scatterers of heat", "Fe on Si's site in 3C-SiC, at each charge, as a scatterer of heat", "Fe on Si's site in different crystals, at a charge of +1, as a scatterer of heat"], "method": {"programs": "VASP 6.6.1 for the forces, phono3py 4.13 for three-phonon scattering and the Boltzmann equation, FourPhonon 1.3 for four-phonon scattering, and our own scripts for the sum over the three lowest branches, isotope scattering (by Tamura's formula), relaxations, force constants and T-matrix", "steps": ["The defect's spin and starting structure were taken from a separate search of ours in VASP, among several structures. By that search's energies in r²SCAN, set against HSE06's band edges, this is its stable charge for Fermi levels from 0.42 to 1.01 eV above the valence-band top, in a gap of 2.23 eV.", "It was relaxed in r²SCAN in supercells of 64 and 216 sites, and from r²SCAN's structure in HSE06 and in PBEsol in 64, each at that method's own lattice constants, in a uniform background charge, with its spin held. Since one k-point can distort a defect in the small supercell, r²SCAN relaxed it there with 4 symmetric ones, and the force that one alone then leaves was taken out of the other two methods' relaxations. Its distances and stretching constants are given for the large supercell in r²SCAN, and for the small one in the other two. ", "In each of those, force constants were calculated for the guest and its first neighbours, and for any far-moved or spin-bearing atoms and their neighbours, by moves of ±0.02 Å, with symmetry used for equivalent atoms. In r²SCAN's small supercell that was done for the nearest 17 atoms, out to about the second neighbours, and every method takes the outer ones' part from there. HSE06 and PBEsol take the change from the small supercell to the large one from r²SCAN. Further out, to about 8 Å, the change in the force constants comes from the defect's strain and the pure crystal's third-order constants.", "Each phonon's rate of scattering is the T-matrix's, which holds to all orders for one defect in an endless crystal (after Mingo and others, 2010). It's averaged over the defect's orientations, multiplied by the concentration, and added to the phonon's other rates. A rate that is given for a frequency is a weighted mean over the phonons within about 12% of it, each scaled to it as the fourth power (or within about 20% and as the square, for the pure crystal's). So near a sharp resonance it can be far from the rate at that very frequency. Mass and bonds interfere, so their separate parts don't add up to the whole. A resonance here is a frequency at which one scattering channel's phase shift rises through an odd multiple of π/2, where that channel scatters as strongly as it can. It may be sharp or very broad, and is counted only if the shift goes on by at least 0.1π before it falls back. The shifts are found with the crystal's spectrum smoothed over about 0.2% of its highest frequency, so a resonance that needs a sharper feature of that spectrum, such as a flat band's edge, isn't counted. In 200 tests on coarser grids of frequencies and wavevectors, 96% gave the same result within 3%. In the others the lowest resonance moved by up to 60%, or was found on only one grid.", "The pure crystal was relaxed in each method, at 0 K and with no thermal expansion. HSE06's was relaxed in r²SCAN with the hybrid's change in the forces and stress added, as found in a supercell of 64 atoms.", "Its harmonic force constants come from moving each atom by ±0.02 Å, in r²SCAN in a supercell of 216 atoms. HSE06's and PBEsol's are those, plus the method's own difference from r²SCAN in 64 atoms. Each supercell has one k-point, away from Γ, and a cutoff of 420 eV. The dipoles' long-range part has VASP's Born charges in PBEsol, and the electronic permittivity in r²SCAN from our DFT code. It's multiplied by 1.02 in HSE06 and 0.92 in PBEsol, as fitted to their distant force constants.", "Its third- and fourth-order constants were fitted to the forces in small, randomly shaken supercells, in r²SCAN and in PBEsol. HSE06 has no fit of its own. It takes r²SCAN's, with the third order multiplied by 1.02, the ratio of the two methods' cubic forces in one shaken supercell.", "The conductivity is the lattice's alone, with three-phonon, four-phonon and natural isotope scattering, and is a mean over directions unless one is named. Relaxation times were summed over a mesh of 29,791 wavevectors, except in the three lowest branches, which our own script summed over 6,000 distinct ones that crowd towards Γ. There the three- and four-phonon rates are interpolated, with the three-phonon ones near Γ calculated on meshes two and four times as fine. For longer waves than were calculated, both are taken to fall as the square of the frequency. What the full solution of the Boltzmann equation adds to the relaxation times' result was taken from a mesh of 9,261 wavevectors, and the tunnelling between branches was added."], "known_error": "This method missed our pass mark against measurements at 300 K. For 11 impurities that give few free carriers, r²SCAN's added thermal resistivity is typically off by a factor of 1.6, either way, where the mark was 1.5. The worst three are off by 2.5 to 3, and the conductivity itself typically by 22%. Of 21 pairs of their samples that differ clearly, 15 are in the right order. A twelfth impurity gave no result. It's much worse for dopants that give free carriers. For five in Si, 3C-SiC and GaN, the measured added resistivity is typically four times r²SCAN's, and can be far more, probably because the carriers' own scattering is left out. So these values aren't those of a crystal with that many free carriers. The change in the force constants is cut off beyond the nearest atoms, in every method alike. Against r²SCAN's own forces for a frozen sound wave, on ten dopants, that put the bonds' part of the scattering off by about 10% in the middle of the acoustic band, and by a typical factor of 1.5 (2.7 at worst) at the lowest frequencies tested, either way. Against published calculations of 12 defects, r²SCAN's added resistivity is within 40% for nine. For three shallow dopants it's about two to four times smaller than theirs, which we haven't explained."}, "results": {"r²SCAN": {"mean_conductivity_at_300_K_without_free_carriers_W_per_m_K": {"pure": 477, "1e17 per cm³": 476, "1e18 per cm³": 466, "1e19 per cm³": 404, "1e20 per cm³": 247, "1e21 per cm³": 109}, "defects_per_cm3_that_lower_it_by": {"a tenth": 5.6e+18, "half": 1.1e+20}, "with_1e20_defects_per_cm3": {"fall_at_300_K_percent": 48, "added_thermal_resistivity_at_300_K_m_K_per_kW": 2.0, "conductivity_at_300_K_with_part_of_the_scattering_W_per_m_K": {"the change of mass alone": 297, "the change of the bonds alone": 339}, "other_conductivities_W_per_m_K": {"at 200 K": {"pure": 921, "with_defects": 392}, "at 400 K": {"pure": 317, "with_defects": 186}, "at 600 K": {"pure": 190, "with_defects": 128}, "with boundaries that limit free paths to 20 nm, at 300 K": {"pure": 37.9, "with_defects": 29.9}, "with boundaries that limit free paths to 100 nm, at 300 K": {"pure": 115, "with_defects": 66.5}, "with boundaries that limit free paths to 1000 nm, at 300 K": {"pure": 282, "with_defects": 124}}, "below_which_half_of_the_heat_is_carried_by_relaxation_times_at_300_K": {"frequency_THz": {"pure": 5.7}, "free_path_nm": {"pure": 470}}, "mean_scattering_rates_of_phonons_at_300_K_per_ns": {"2 THz": {"by_the_defects": 0.14, "by_their_mass_alone": 0.07, "by_their_bonds_alone": 0.062, "in_the_pure_crystal": 1.9}, "3 THz": {"by_the_defects": 0.82, "by_their_mass_alone": 0.42, "by_their_bonds_alone": 0.33, "in_the_pure_crystal": 9.2}, "4 THz": {"by_the_defects": 3.7, "by_their_mass_alone": 1.7, "by_their_bonds_alone": 1.1, "in_the_pure_crystal": 8.1}, "6 THz": {"by_the_defects": 130, "by_their_mass_alone": 21, "by_their_bonds_alone": 5.6, "in_the_pure_crystal": 25}, "8 THz": {"by_the_defects": 120, "by_their_mass_alone": 100, "by_their_bonds_alone": 48, "in_the_pure_crystal": 28}, "12 THz": {"by_the_defects": 76, "by_their_mass_alone": 41, "by_their_bonds_alone": 52, "in_the_pure_crystal": 100}}}, "lowest_resonance": {"frequency_THz": 6.5}, "the_guest's_neighbours": [{"to": "4 C", "distance_Å": 1.89, "stretching_constant_eV_per_Å2": 9.2}], "Si's_neighbours_in_the_pure_crystal": [{"to": "4 C", "distance_Å": 1.89, "stretching_constant_eV_per_Å2": 10.0}], "principal_stiffnesses_against_moving_that_atom_alone_eV_per_Å2": {"Fe": [19.4, 19.4, 24.4], "Si in the pure crystal": [26.3, 26.3, 26.3]}}, "HSE06": {"mean_conductivity_at_300_K_without_free_carriers_W_per_m_K": {"pure": 517, "1e17 per cm³": 516, "1e18 per cm³": 504, "1e19 per cm³": 428, "1e20 per cm³": 250, "1e21 per cm³": 105}, "defects_per_cm3_that_lower_it_by": {"a tenth": 4.7e+18, "half": 8.9e+19}, "with_1e20_defects_per_cm3": {"fall_at_300_K_percent": 52, "added_thermal_resistivity_at_300_K_m_K_per_kW": 2.1, "conductivity_at_300_K_with_part_of_the_scattering_W_per_m_K": {"the change of mass alone": 316, "the change of the bonds alone": 337}, "other_conductivities_W_per_m_K": {"at 200 K": {"pure": 986, "with_defects": 387}, "at 400 K": {"pure": 344, "with_defects": 190}, "at 600 K": {"pure": 207, "with_defects": 132}, "with boundaries that limit free paths to 20 nm, at 300 K": {"pure": 39.1, "with_defects": 30.4}, "with boundaries that limit free paths to 100 nm, at 300 K": {"pure": 121, "with_defects": 67.4}, "with boundaries that limit free paths to 1000 nm, at 300 K": {"pure": 305, "with_defects": 126}}, "below_which_half_of_the_heat_is_carried_by_relaxation_times_at_300_K": {"frequency_THz": {"pure": 5.8}, "free_path_nm": {"pure": 510}}, "mean_scattering_rates_of_phonons_at_300_K_per_ns": {"2 THz": {"by_the_defects": 0.17, "by_their_mass_alone": 0.07, "by_their_bonds_alone": 0.09, "in_the_pure_crystal": 1.9}, "3 THz": {"by_the_defects": 1.0, "by_their_mass_alone": 0.42, "by_their_bonds_alone": 0.48, "in_the_pure_crystal": 8.5}, "4 THz": {"by_the_defects": 4.5, "by_their_mass_alone": 1.7, "by_their_bonds_alone": 1.6, "in_the_pure_crystal": 7.4}, "6 THz": {"by_the_defects": 160, "by_their_mass_alone": 21, "by_their_bonds_alone": 8.7, "in_the_pure_crystal": 22}, "8 THz": {"by_the_defects": 120, "by_their_mass_alone": 96, "by_their_bonds_alone": 70, "in_the_pure_crystal": 28}, "12 THz": {"by_the_defects": 81, "by_their_mass_alone": 41, "by_their_bonds_alone": 57, "in_the_pure_crystal": 91}}}, "lowest_resonance": {"frequency_THz": 6.4}, "the_guest's_neighbours": [{"to": "4 C", "distance_Å": 1.89, "stretching_constant_eV_per_Å2": 8.4}], "Si's_neighbours_in_the_pure_crystal": [{"to": "4 C", "distance_Å": 1.88, "stretching_constant_eV_per_Å2": 10.5}], "principal_stiffnesses_against_moving_that_atom_alone_eV_per_Å2": {"Fe": [18.3, 18.3, 22.8], "Si in the pure crystal": [27.0, 27.0, 27.0]}}, "PBEsol": {"no_result": "Relaxed in PBEsol, in the small supercell, its highest filled level reaches the lowest empty one of that spin. Its vibrations would then mix those levels, which force constants don't describe."}}, "agreement": "At 300 K, 1e20 of these defects per cm³ lower the mean conductivity by 48% in r²SCAN and 52% in HSE06. So the methods agree closely on the added resistivity, whose largest value is 1.06 times the smallest. Beside that of the Si that it replaces, the guest's mean stiffness is 20% lower in r²SCAN and 27% lower in HSE06. In r²SCAN and HSE06 the changes of mass and of the bonds scatter about equally. The lowest resonance is at 6.5 THz in r²SCAN and 6.4 THz in HSE06.", "structure": {"host": {"cell_in_Å": {"r²SCAN": {"a": 4.354}, "HSE06": {"a": 4.344}, "PBEsol": {"a": 4.358}}, "sites_in_r²SCAN": [["Si", "4a", 0.0, 0.0, 0.0], ["C", "4c", 0.25, 0.25, 0.25]], "starting_structure": "a measured one from the Crystallography Open Database"}, "the_guest's_place_in_r²SCAN_as_fractions_of_the_cell": [0.0, 0.0, 0.0], "nearby_atoms_in_r²SCAN_in_Å_from_the_guest_with_x_along_a_and_y_in_the_plane_of_a_and_b": [["Fe", 0.0, 0.0, 0.0], ["C", 1.08, 1.1, 1.09], ["C", -1.08, -1.1, 1.08], ["C", -1.09, 1.1, -1.08], ["C", 1.08, -1.11, -1.08], ["Si", -2.18, -0.03, -2.18], ["Si", 2.18, -0.03, 2.18], ["Si", 2.18, 0.02, -2.18], ["Si", 2.19, 2.19, -0.02], ["Si", 0.02, 2.19, -2.19], ["Si", -2.18, 0.02, 2.18], ["Si", -2.19, -2.19, -0.02], ["Si", 0.02, -2.19, 2.19], ["Si", 2.19, -2.19, 0.03], ["Si", -0.03, -2.19, -2.19], ["Si", -2.19, 2.19, 0.03], ["Si", -0.03, 2.19, 2.19]]}, "notes": {"on all the methods": ["These values are for this defect alone, spread at random, with no clusters or precipitates. The higher concentrations may be far more than the crystal can dissolve.", "A charged defect comes with free carriers or with other defects that balance its charge, and their own scattering is left out, as is any heat that carriers conduct. For a shallow dopant, the free carriers can scatter more than the dopant does.", "The charge's pull on the ions is included only within the supercell. In 16 tests in r²SCAN, carrying it on to 11 Å by Coulomb's law typically raised the added resistivity by about 10% (from −4 to +21%), so it's probably a little low here, unless other charges screen that pull. The rates at the lowest frequencies typically rose by half, and at most nearly threefold, while some others fell. In 56 more tests it moved the lowest resonance by over 10% in about a tenth, and at most by a factor of two.", "Scattering by the defect's spin, or by its hopping between equivalent distortions, is left out.", "Spin–orbit coupling is left out.", "In r²SCAN, the added resistivity at 1e20 per cm³ changes by 4.3% without the finest mesh of wavevectors, by relaxation times, and by 3.8% if the second neighbours' own force constants come from the strain alone.", "In the small supercell, one k-point leaves a force of up to 0.20 eV/Å in r²SCAN on the structure that was relaxed with several. So the defect feels its periodic images strongly there, and the other methods' differences from r²SCAN are less sure.", "The pure crystal's own force constants and scattering rates were calculated once beforehand, in 93 core-hours, which the runs below leave out.", "VASP prints its BRMIX warning once in a charged cell's first, rough run, since that starts from neutral atoms' density. That one is harmless."]}, "run_times": ["r²SCAN relaxation in VASP, 2 runs (64 to 216 atoms): 327 to 2,227 s each on 32 vCPUs (AMD EPYC).", "r²SCAN relaxation in VASP (64 atoms): 110 s on 16 vCPUs (AMD EPYC).", "r²SCAN force constants in VASP (64 atoms): 1,980 s on 16 vCPUs (AMD EPYC).", "the change in the force constants, and the supercell's stability, 3 runs: 1 to 2 s each on 4 vCPUs (AMD EPYC, Intel Xeon).", "r²SCAN force constants in VASP, 2 runs (216 atoms): 2,968 to 3,138 s each on 32 vCPUs (Intel Xeon).", "the T-matrix, and the Boltzmann equation in phono3py, 2 runs: 427 to 450 s each on 16 vCPUs (AMD EPYC).", "the scattering's phase shifts, for any resonances, 2 runs: 92 to 111 s each on 16 vCPUs (AMD EPYC).", "HSE06 relaxation in VASP (64 atoms): 1,302 s on 16 vCPUs (AMD EPYC).", "HSE06 single point, with the orbitals' phases, in VASP (64 atoms): 914 s on 16 vCPUs (Intel Xeon).", "HSE06 force constants in VASP (64 atoms): 6,059 s on 16 vCPUs (AMD EPYC).", "PBEsol relaxation in VASP (64 atoms): 222 s on 16 vCPUs (Intel Xeon)."]}